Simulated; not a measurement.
{"formula": "La2MnScS5", "space_group": "Cmc2_1", "property": "electric field gradients and quadrupole couplings", "method": {"name": "r²SCAN", "program": "dft", "known_error": "In our tests on 74 crystals, none a known magnet or with a U, 83 quadrupole couplings lay typically 10% from the measured ones, but small ones can be far off, and in four salts with nearly degenerate d orbitals Fe's Mössbauer splittings were mostly 1.6 to 3 times too large."}, "notes": ["The gradients are for atoms at rest. Vzz is the tensor's principal value of largest size. A coupling is the size of eQVzz/h, for the isotope's tabulated quadrupole moment Q (Stone, IAEA, INDC(NDS)-0833, 2021). A site's number counts its element's sites in the structure's order.", "The remaining notes are on the crystal's structure and ground state.", "Without a U, r²SCAN can turn an insulating sulfide or selenide with moments into a metal, as r²SCAN did GaV₄S₈ in our tests, though most such metals had no gap in HSE06 either.", "r²SCAN can give a metal moments that are too large, or that the real one lacks, and can choose the wrong order."], "caution": "Some of these results are doubtful; see the notes after them.", "values": {"sites": {"La1": {"Vzz_1e21_V_per_m2": -6.64, "asymmetry": 0.8, "isotope": "139La", "quadrupole_coupling_size_MHz": 33.1, "highest_NQR_line_MHz": 6.61}, "La2": {"Vzz_1e21_V_per_m2": -5.35, "asymmetry": 0.28, "isotope": "139La", "quadrupole_coupling_size_MHz": 26.7, "highest_NQR_line_MHz": 5.67}, "Mn": {"Vzz_1e21_V_per_m2": 5.92, "asymmetry": 0.22, "isotope": "55Mn", "quadrupole_coupling_size_MHz": 47.2, "highest_NQR_line_MHz": 14.0}, "Sc": {"Vzz_1e21_V_per_m2": -1.12, "asymmetry": 0.48, "Vzz_axis": "towards a neighbouring S", "isotope": "45Sc", "quadrupole_coupling_size_MHz": 5.98, "highest_NQR_line_MHz": 1.25}, "S1": {"Vzz_1e21_V_per_m2": 0.35, "asymmetry": 0.44, "isotope": "33S", "quadrupole_coupling_size_MHz": 0.593, "highest_NQR_line_MHz": 0.306}, "S2": {"Vzz_1e21_V_per_m2": -2.52, "asymmetry": 0.64, "isotope": "33S", "quadrupole_coupling_size_MHz": 4.23, "highest_NQR_line_MHz": 2.25}, "S3": {"Vzz_1e21_V_per_m2": -0.95, "asymmetry": 0.62, "isotope": "33S", "quadrupole_coupling_size_MHz": 1.59, "highest_NQR_line_MHz": 0.845}, "S4": {"Vzz_1e21_V_per_m2": 1.64, "asymmetry": 0.53, "isotope": "33S", "quadrupole_coupling_size_MHz": 2.75, "highest_NQR_line_MHz": 1.44}, "S5": {"Vzz_1e21_V_per_m2": -0.76, "asymmetry": 0.49, "isotope": "33S", "quadrupole_coupling_size_MHz": 1.28, "highest_NQR_line_MHz": 0.667}}}, "structure": {"cell": {"a": 3.927, "b": 16.695, "c": 11.937}, "sites": [["La", "4a", 0, 0.114, 0], ["La", "4a", 0, 0.1338, 0.3771], ["Mn", "4a", 0, 0.4489, 0.2359], ["Sc", "4a", 0, 0.2022, 0.6713], ["S", "4a", 0, 0.0505, 0.6305], ["S", "4a", 0, 0.288, 0.0249], ["S", "4a", 0, 0.3124, 0.3212], ["S", "4a", 0, 0.3561, 0.6845], ["S", "4a", 0, 0.4947, 0.9138]], "relaxed_in": "r²SCAN", "starting_structure": "a calculated one from the Alexandria database"}, "ground_state": {"method": "r²SCAN", "program": "dft", "energy_above_hull_meV_per_atom": 33, "magnetic_order": "antiferromagnetic"}, "notes_on_the_results": {"notes": ["At Sc, a coarser mesh of k-points changes the gradient by 8%.", "At La1, La2, Mn, S1, S2, S3, S4 and S5, a coarser mesh of k-points may change the gradient by up to a quarter, or by 0.04 × 10²¹ V/m² where it is small.", "The gradients are those of the magnetic state, whose order, uneven filling of the orbitals or slight distortion can give a site a gradient or an asymmetry that the structure's symmetry forbids. Where it makes a site's atoms differ, the largest is given. Vzz runs from +0.29 to +0.35 at S1 and from −0.76 to −0.73 at S5. An NQR line leaves out the hyperfine field of that order, which would split it."]}, "run_times": {"this_property": ["r²SCAN single point with electric field gradients, 2 runs (36 atoms, spin-polarised): 4.6 min (90 k-points) and 11 min (140 k-points) on 16 vCPUs (AMD EPYC)."]}}